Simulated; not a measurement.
{"what": "The passage of one H₂O molecule from the gas through monolayer h-BN with a divacancy.", "series": ["Gases through monolayer h-BN with a divacancy (the gas changes)", "H₂O through openings in monolayer h-BN (the opening changes)", "H₂O through sheets with a divacancy (the sheet changes)"], "method": "Plane-wave PAW DFT in VASP 6.6.1, with Gaussian smearing of 0.01 eV, and a correction of the energy for the cell's dipole. Structures, and every value that names no other method, are from r²SCAN+rVV10 on Γ alone, at its own lattice constant. Structures, paths and vibrations are on quicker settings (450 eV, coarser grids and softer datasets), and the values under energies are single points at 500 eV. At each minimum and top the next lower total moment was tried too. So was the next higher, if the free guest and the empty sheet have that much, if moments were opposed, or if the gap for turning a spin was under 1.2 eV. Where a low-lying state had two or more unpaired electrons on separate atoms, one start with those opposed was tried as well. The values of HSE06+D3(BJ), rev-vdW-DF2, RPBE+D3(0) are single points at those structures, from r²SCAN+rVV10's lowest spin state and any of another total within 0.4 eV, and not their own minima or saddles. D3 is added by the library dftd3, with no three-body term. The periodic cell is neutral, with one guest, and the sheet free-standing, with no substrate or field. Spin is collinear, with no spin–orbit coupling. Energies are static, with no zero-point or thermal terms, except where they say so.", "search": "The learned potential PET-MAD-S 1.6 proposed the structures. It relaxed the gas from 36 random places and turns within the sheet, each at a fixed height and within 2.1 Å of the defect's middle, and from ten above it. From 0 of the lowest of those in which the gas and the sheet stayed whole, it pulled the gas out to both sides, which gave no whole way through. For its well, r²SCAN+rVV10 also relaxed the gas from just over that middle, in two turns. Minima were relaxed in r²SCAN+rVV10 with every atom free and the cell fixed. No way was tried on which the gas comes out in pieces or changes atoms with the sheet, and reactions weren't searched for, so a lower route or minimum may exist.", "lab_check": "This kind missed four of its five marks against measurements, in r²SCAN+rVV10, one of them only for want of two rates. The barriers out of bilayer silica's cage for Ar, Kr and Xe are 1% under, 11% over and 22% over those that we infer from release temperatures on Ru (Zhong et al., Adv. Funct. Mater. 29, 1806583), so their rise from Ar to Xe is 57% too steep. Ten wells on graphene are 19% deeper in all than values scaled from graphite's, and neon's twice as deep. Three wells' heights are within 4%. Of twelve measured limits on rates through perfect sheets, ten are met, and for two we have no rate. We found no measured barrier for a known vacancy, boundary or hole, so those are unchecked.", "known_errors": "The search can miss a lower path or minimum. Eight random cases were searched again, harder and from another seed: seven gave the same within 2 meV, and one a top 16% higher. In cells 1.8 times as large, three cases on graphene and h-BN had tops and wells within 7%. The other functionals are at the main one's lattice constant, so part of their spread is strain. In graphene and h-BN, RPBE gains about 0.8 eV for each Å by which the sheet's bonds lengthen in all, which can be most of a low barrier, and rev-vdW-DF2 a third of that. On the chalcogenides that turns the relaxations' noise into up to 0.01 eV, or all of helium's well. ", "definitions": "Energies count from the free, relaxed gas and the empty sheet, unless they say otherwise. The path runs from above the sheet to below it. A height is that of the gas's centre of mass over the sheet's middle plane, as that lies about the opening. A well is a minimum in which the gas is whole, and none of its atoms lies within 1.2 times their covalent radii's sum of one of the sheet's. A minimum that fails that test counts as bonded, but for a noble gas's. The energy that is simply called the well's is that of the lowest before the path's first hump, or where the faces are alike, of any deeper one after its last, whose mirror image would come first. One within the opening is any between the first and last humps, and can lie outside the sheet. The contacts are the shortest, and the tightest for the atoms' covalent radii, and needn't be whole shells. An element's widening is the mean move, away from the gas and within the sheet's plane, of its atom that is nearest to the gas and any up to 0.3 Å further. A tilt is the angle of the line from its O to the mean of its H from the upward normal.", "empty_sheet": {"cell": "B35N35", "lattice_constant_A": 2.498, "faces_are_alike": true, "widest_straight_channel_radius_to_the_nuclei_A": 1.8, "buckling_A": 0.03, "cell_moment_muB": 0, "gap_between_the_cells_levels_at_Γ_eV": {"r²SCAN+rVV10": 2.36, "HSE06+D3(BJ)": 3.51}, "about": "It was relaxed from the lowest form that an earlier search, in our DFT code, had found from starts near the plain cut. One whose atoms have hopped to other sites could be lower.", "largest_move_as_the_opening_relaxed_A": 0.34}, "free_gas": {"bonds_A": ["O–H 0.964", "O–H 0.964"], "moment_muB": 0}, "outcome": "There is no barrier to give, as the learned potential found no way on which the gas came through whole and left the sheet's atoms in their places. DFT didn't test that. The search met a minimum in which the gas has broken, 9.60 eV under the free gas in r²SCAN+rVV10, which includes any change in the sheet's own form. The barrier to that wasn't calculated.", "energies": {"well_over_the_free_gas_eV": {"r²SCAN+rVV10": -0.272, "HSE06+D3(BJ)": -0.198, "rev-vdW-DF2": -0.215, "RPBE+D3(0)": -0.206}, "bonded_minimum_over_the_free_gas_eV": {"r²SCAN+rVV10": -9.6, "HSE06+D3(BJ)": -9.77, "rev-vdW-DF2": -8.77, "RPBE+D3(0)": -8.41}}, "agreement": {"well_over_the_free_gas": "The 4 functionals span 0.074 eV (27% of r²SCAN+rVV10's value), and agree on the sign."}, "well": {"height_A": 2.62, "from_the_axis_A": 0.13, "tilt_degrees": 105, "own_bonds_A": ["O–H 0.969", "O–H 0.965"], "closest_contacts_A": ["H to N 2.28", "H to N 2.38", "O to B 3.13"], "bader_charge_e": -0.01, "largest_move_of_a_sheet_atom_A": 0.04, "cell_moment_muB": 0, "gap_between_the_cells_levels_at_Γ_eV": {"r²SCAN+rVV10": 2.05, "HSE06+D3(BJ)": 3.17}}, "bonded_minimum": {"height_A": 0.0, "from_the_axis_A": 0.62, "tilt_degrees": 90, "own_bonds_A": ["O–H 2.033", "O–H 2.034"], "closest_contacts_A": ["O to B 1.39", "O to B 1.39", "H to N 1.01", "H to N 1.01"], "bader_charge_e": -0.65, "largest_move_of_a_sheet_atom_A": 0.66, "sheet_bonds_opened": ["B–B from 1.94 to 2.47 Å"], "cell_moment_muB": 0, "gap_between_the_cells_levels_at_Γ_eV": {"r²SCAN+rVV10": 5.17, "HSE06+D3(BJ)": 5.65}}, "structures": {"about": "Cartesian positions in Å, from r²SCAN+rVV10, of the guest and then of 24 of the sheet's atoms about its way.", "cell": [[14.99, 0.0, 0.0], [-7.495, 12.982, 0.0], [0.0, 0.0, 14.0]], "empty": ["B -1.98 2.48 0.00", "N -0.88 1.57 0.00", "N -1.92 3.93 0.01", "B 1.91 -3.95 0.01", "B 0.84 -1.61 0.00", "N 1.96 -2.52 0.01", "B 1.81 0.07 0.00", "N 3.16 -0.43 0.00", "B 0.48 2.24 -0.01", "N 1.76 1.56 -0.01", "B -0.65 4.60 0.00", "N 0.55 3.78 -0.01", "B 3.23 -1.86 0.01", "B 4.38 0.32 0.00", "B 3.02 2.39 -0.01", "N 4.32 1.76 0.00", "N -4.36 -0.31 0.00", "N -3.00 -2.36 -0.01", "B -3.14 0.48 0.00", "N -1.80 -0.02 -0.01", "N -3.26 1.88 0.01", "B -0.56 -3.82 -0.01", "B -1.70 -1.53 -0.01", "N -0.47 -2.30 -0.01"], "well": ["O 0.17 0.10 2.63", "H -0.43 0.38 1.92", "H -0.27 -0.67 3.03", "B -1.98 2.49 0.04", "N -0.87 1.58 0.03", "N -1.92 3.93 0.04", "B 1.91 -3.95 -0.01", "B 0.84 -1.60 -0.03", "N 1.96 -2.52 -0.02", "B 1.81 0.07 -0.03", "N 3.16 -0.43 -0.02", "B 0.49 2.25 -0.01", "N 1.76 1.56 -0.04", "B -0.64 4.60 0.02", "N 0.55 3.78 -0.01", "B 3.22 -1.86 -0.01", "B 4.38 0.32 -0.02", "B 3.03 2.39 -0.03", "N 4.32 1.76 -0.03", "N -4.36 -0.31 0.02", "N -3.00 -2.37 -0.01", "B -3.15 0.47 0.03", "N -1.81 -0.04 0.02", "N -3.25 1.88 0.05", "B -0.56 -3.82 -0.02", "B -1.70 -1.55 -0.01", "N -0.47 -2.31 -0.03"], "bonded_minimum": ["O 0.72 -0.42 0.00", "H -1.12 0.08 -0.71", "H -0.63 0.93 0.72", "B -1.89 2.54 0.20", "N -0.64 1.91 0.51", "N -1.88 3.98 0.08", "B 1.88 -3.97 -0.07", "B 0.66 -1.80 -0.10", "N 1.89 -2.53 -0.06", "B 1.89 0.33 0.10", "N 3.14 -0.37 0.06", "B 0.62 2.54 0.30", "N 1.86 1.77 0.21", "B -0.62 4.69 0.10", "N 0.63 3.97 0.14", "B 3.14 -1.81 0.00", "B 4.38 0.36 0.08", "B 3.11 2.51 0.14", "N 4.37 1.80 0.10", "N -4.39 -0.36 -0.08", "N -3.13 -2.53 -0.14", "B -3.14 0.36 -0.20", "N -1.98 -0.40 -0.50", "N -3.12 1.80 0.00", "B -0.62 -3.95 -0.14", "B -1.89 -1.80 -0.29", "N -0.61 -2.49 -0.21"]}, "run_times": ["r²SCAN+rVV10 relaxations of the perfect sheet's unit in VASP, at eight lattice constants (2 atoms): 412 s on 8 vCPUs (AMD EPYC).", "r²SCAN+rVV10 relaxation in VASP, with any trials of other spin states, 6 runs (70 to 73 atoms): 401 to 4,710 s each on 16 vCPUs (AMD EPYC, Intel Xeon).", "r²SCAN+rVV10 relaxation in VASP, with any trials of other spin states (3 atoms): 185 s on 8 vCPUs (AMD EPYC).", "a search for resting places and paths, by the learned potential PET-MAD-S 1.6 (73 atoms): 386 s on 8 vCPUs (AMD EPYC).", "single points in VASP, with any trials of other spin states, by r²SCAN+rVV10, rev-vdW-DF2, RPBE+D3(0), 3 runs (70 to 73 atoms): 556 to 3,489 s each on 16 vCPUs (AMD EPYC, Intel Xeon).", "single points in VASP, with any trials of other spin states, by r²SCAN+rVV10, HSE06+D3(BJ), 3 runs (70 to 73 atoms): 217 to 473 s each on 32 vCPUs (AMD EPYC).", "the guest's vibrations by finite differences, in r²SCAN+rVV10, in VASP (3 atoms): 719 s on 8 vCPUs (AMD EPYC).", "single points in VASP, with any trials of other spin states, by r²SCAN+rVV10, rev-vdW-DF2, RPBE+D3(0) (3 atoms): 181 s on 8 vCPUs (AMD EPYC).", "single points in VASP, with any trials of other spin states, by r²SCAN+rVV10, HSE06+D3(BJ) (3 atoms): 128 s on 8 vCPUs (AMD EPYC).", "single points in VASP, with any trials of other spin states, by r²SCAN+rVV10 (3 atoms): 125 s on 8 vCPUs (AMD EPYC)."]}